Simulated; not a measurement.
{"formula": "Zr2AlSi", "space_group": "Amm2", "property": "relaxed structure and formation energy", "method": {"name": "r²SCAN", "program": "dft", "known_error": "On alloys and other crystals with few anions or none in our tests, it missed measured formation enthalpies by 0.05 eV per atom and volumes by 1.5% on average. Its competing phases and elements may have used any of our builds. Put on one zero, their energies agreed within 0.13 meV per atom in nine of ten, but about one magnetic run in fifty ended in another state."}, "notes": ["A learned potential took the relaxation's first steps, and DFT finished it. No distortion of lower symmetry was looked for, except any that an order of spins or orbitals brings, so the crystal may be unstable against one.", "The hull is built from a list of measured and predicted phases of these elements, in the same method. Most of those were relaxed by a learned potential and then loosely by DFT, which in a few left the potential's cell as it was.", "In our tests the cohesive energies of 22 transition metals missed by 0.4 eV per atom on average, and a compound carries its elements' errors in proportion.", "The states at the Fermi level are averaged over about 0.1 eV.", "A label such as Zr1 counts that element's sites, in the structure's order.", "The formation energy is relative to ω-Zr (lower in r²SCAN than its usual form), fcc Al and diamond Si.", "Our list of phases has no other structure of this formula, so none was compared.", "The relaxed crystal is itself among the listed phases, one from the Materials Project."], "structure": {"cell": {"a": 3.846, "b": 3.835, "c": 10.187}, "sites": [["Zr", "2a", 0, 0, 0], ["Zr", "2b", 0.5, 0, 0.2903], ["Al", "2a", 0, 0, 0.7229], ["Si", "2b", 0.5, 0, 0.5666]], "relaxed_in": "r²SCAN", "before_relaxation": {"source": "a calculated one from the Materials Project", "space_group": "Amm2", "cell": {"a": 3.849, "b": 3.854, "c": 10.181}, "sites": [["Zr", "2a", 0, 0, 0], ["Zr", "2b", 0.5, 0, 0.2871], ["Al", "2a", 0, 0, 0.7229], ["Si", "2b", 0.5, 0, 0.5637]]}}, "values": {"formation_energy_eV_per_atom": -0.783, "energy_above_hull_meV_per_atom": 25, "cohesive_energy_eV_per_atom": 5.69, "band_gap_eV": 0.0, "states_at_fermi_level_per_eV_per_atom": 0.48, "unenhanced_sommerfeld_coefficient_mJ_per_K2_per_mol_of_atoms": 1.14, "density_g_per_cm3": 5.25, "volume_Å3_per_atom": 18.78, "magnetic_order": "none", "dimensions_of_bonding": 3, "is_polar": true, "nearest_neighbours_Å": {"Al–Si": 2.5, "Zr–Al": 2.8, "Zr–Si": 2.8}, "neighbours": {"Zr1": "4 Si at 2.80 Å, 3 Al (1 at 2.82 and 2 at 2.97 Å) and 6 Zr (4 at 3.45 and 2 at 3.53 Å)", "Zr2": "4 Al at 2.80 Å, 3 Si (1 at 2.81 and 2 at 2.98 Å) and 6 Zr (4 at 3.45 and 2 at 3.53 Å)", "Al": "2 Si at 2.50 Å (101° apart) and 7 Zr (4 at 2.80, 1 at 2.82 and 2 at 2.97 Å)", "Si": "2 Al at 2.50 Å (101° apart) and 7 Zr (4 at 2.80, 1 at 2.81 and 2 at 2.98 Å)"}, "shortest_distances_of_other_pairs_Å": {"Al–Al": 3.84, "Si–Si": 3.84}, "lowest_mixture_of_other_formulas": [{"formula": "Zr3Si2", "space_group": "P4/mbm", "share_of_atoms": 0.625, "formation_energy_eV_per_atom": -0.928, "structure_is_from": "the Materials Project"}, {"formula": "ZrAl2", "space_group": "P6_3/mmc", "share_of_atoms": 0.375, "formation_energy_eV_per_atom": -0.607, "structure_is_from": "the Materials Project"}], "energy_above_that_mixture_meV_per_atom": 25}, "notes_on_the_results": {"notes": ["No lower state came from starting with parallel spins."]}, "run_times": {"relaxation_and_ground_state": ["r²SCAN single point, 4 runs (4 atoms): from 7 s (480 k-points, spin-polarised, light settings) to 12 s (120 k-points, spin-polarised) on 4 vCPUs (Intel Xeon), summing to 35 s.", "r²SCAN relaxation, 2 runs (4 atoms, 6 steps): 10 s (480 k-points) and 36 s (2,880 k-points) on 4 vCPUs.", "r²SCAN single point with band energies (4 atoms, 560 k-points, bands at 491 k-points): 27 s on 4 vCPUs (Intel Xeon Platinum 8488C).", "Together these used 7.2 vCPU-minutes."]}}